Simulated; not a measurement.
{"material": "amorphous H₄₀N₃₀B₂₀Si₁₀ at 2.261 g/cm³", "nominal_atomic_percent": {"B": 20.0, "H": 40.0, "N": 30.0, "Si": 10.0}, "how_its_cells_were_made": "Learned potentials (NEPs) cooled 6 melts of about 140 atoms (starting temperature 3600 to 3900 K) at 7.8 to 33 K/ps, at the stated density. Of several coolings of each, the amorphous one of lowest energy was annealed by the learned potential PET-MAD. The amorphous ones were 6 from the NEP fitted to PBEsol. VASP, in r²SCAN+rVV10 without spin, then relaxed each glass's atoms at 0 K. Springs hindered gas molecules from forming while it was hot. The density is an input. So fast a quench leaves far more dangling bonds than a real film has, and the composition may really crystallise or unmix.", "cell": "Number 2 of 6. One cell's values scatter about the glass's.", "atoms_in_the_cell": {"B": 28, "H": 56, "N": 42, "Si": 14}, "structure": {"method": "A learned potential's quench, last relaxed in r²SCAN+rVV10 by our DFT code.", "cubic_cell_side_angstrom": 9.948, "positions_angstrom": {"B": [[0.17, 1.68, 1.73], [3.55, 2.36, 6.05], [3.44, 6.95, 1.8], [5.86, 6.54, 2.07], [6.67, 7.18, 7.51], [9.73, 8.33, 3.78], [1.61, 0.01, 9.45], [2.56, 7.86, 8.29], [3.23, 1.47, 0.74], [2.12, 3.2, 2.1], [2.22, 8.61, 3.27], [2.02, 3.46, 4.44], [1.04, 6.51, 2.48], [4.63, 2.48, 1.53], [9.74, 4.19, 1.8], [4.74, 8.81, 7.62], [7.36, 4.81, 0.95], [6.61, 9.31, 6.2], [6.17, 4.83, 8.15], [9.54, 3.18, 5.29], [4.19, 9.48, 9.52], [5.36, 3.97, 6.4], [3.08, 0.14, 7.34], [7.98, 7.29, 0.76], [3.04, 7.79, 5.99], [6.04, 1.08, 3.09], [6.03, 5.13, 3.86], [6.32, 8.96, 1.16]], "H": [[2.24, 3.89, 3.15], [4.91, 6.89, 5.88], [6.25, 4.34, 0.93], [0.6, 8.79, 1.06], [5.92, 8.65, 2.22], [1.77, 6.01, 9.13], [2.0, 7.91, 5.44], [7.16, 9.34, 3.39], [4.85, 3.57, 4.46], [7.19, 2.51, 9.77], [8.3, 2.36, 7.74], [5.41, 2.49, 9.16], [0.67, 1.97, 4.05], [0.1, 4.64, 0.63], [4.49, 1.68, 0.46], [8.73, 9.04, 6.51], [6.59, 8.65, 5.16], [2.6, 7.28, 7.13], [5.62, 4.15, 8.93], [9.8, 2.68, 9.48], [6.68, 1.04, 7.97], [9.52, 4.61, 8.36], [8.91, 5.79, 9.69], [0.47, 6.78, 5.93], [6.16, 9.6, 9.31], [4.57, 3.57, 1.06], [7.57, 2.57, 5.72], [3.43, 2.98, 8.5], [1.68, 0.05, 4.69], [1.76, 1.3, 6.15], [0.94, 0.77, 1.86], [1.18, 9.29, 7.47], [4.22, 8.69, 2.72], [9.58, 8.26, 7.79], [2.93, 3.58, 6.57], [2.87, 9.34, 1.2], [0.09, 0.84, 7.46], [3.69, 5.4, 3.19], [1.24, 1.12, 9.25], [2.52, 3.95, 1.27], [2.21, 5.4, 1.16], [3.68, 5.47, 9.06], [5.04, 7.1, 3.92], [0.38, 0.28, 3.64], [7.7, 7.83, 4.23], [4.58, 4.64, 7.1], [4.24, 9.49, 5.67], [5.97, 0.35, 5.98], [5.11, 9.69, 4.29], [2.68, 2.2, 0.01], [7.73, 4.82, 9.75], [5.88, 4.47, 2.87], [1.57, 5.3, 7.43], [8.16, 7.39, 6.03], [7.77, 4.03, 4.03], [8.02, 0.61, 2.69]], "N": [[6.09, 6.25, 8.45], [9.71, 9.72, 4.26], [0.78, 2.73, 4.7], [5.82, 6.62, 3.5], [4.31, 0.33, 8.22], [7.73, 8.71, 0.85], [1.64, 7.02, 9.01], [4.93, 2.49, 6.51], [7.76, 6.72, 6.66], [6.0, 2.06, 2.09], [0.98, 7.85, 3.14], [7.32, 0.4, 3.48], [6.77, 4.23, 6.95], [5.1, 4.45, 4.92], [5.55, 9.53, 0.17], [1.99, 9.29, 8.09], [9.45, 4.45, 5.93], [3.75, 9.03, 6.42], [4.0, 8.04, 8.77], [8.73, 1.28, 1.37], [8.58, 7.51, 3.84], [4.74, 6.61, 1.16], [3.98, 6.82, 5.49], [3.38, 8.14, 2.6], [8.37, 2.32, 5.13], [8.26, 3.93, 1.83], [3.23, 2.57, 4.64], [2.2, 6.28, 1.66], [2.94, 9.94, 0.38], [0.65, 2.95, 1.98], [6.13, 8.49, 7.35], [0.37, 9.15, 0.12], [2.59, 1.39, 6.74], [2.09, 4.84, 4.99], [8.08, 9.83, 6.42], [8.95, 6.79, 9.85], [3.2, 2.05, 2.13], [4.91, 0.51, 3.67], [7.28, 6.27, 1.6], [7.52, 4.99, 4.29], [2.33, 9.88, 3.94], [0.0, 5.52, 2.61]], "Si": [[0.14, 7.68, 9.06], [0.62, 3.92, 9.17], [3.38, 1.24, 3.64], [5.34, 1.71, 7.96], [7.48, 2.54, 1.26], [4.67, 6.51, 9.38], [8.41, 0.65, 4.87], [8.39, 5.98, 3.07], [7.89, 5.13, 6.07], [8.61, 0.94, 7.89], [8.72, 0.03, 0.18], [0.93, 5.38, 6.1], [3.63, 5.41, 4.64], [2.15, 2.94, 7.75]]}}, "density": {"method": "It's an input.", "g_per_cm3": 2.26}, "pressure": {"method": "The static pressure at that density, in r²SCAN+rVV10 by our DFT code.", "known_error": "It was within 1.5 GPa of VASP's in 19 films. It depends on the quench, and isn't a prediction of a deposited film's stress.", "caution": "Some of these results are doubtful; see the notes after them.", "gpa": 10.3, "notes_on_the_results": {"caution": ["At this density the quenched network is strongly compressed, so the values below aren't those of a film that is free of stress."]}}, "thermal_conductivity": {"method": "Calculated by the harmonic theory of Allen and Feldman, in r²SCAN+rVV10 without spin, by our plane-wave PAW DFT code. That relaxed the cell's atoms again at its volume, to 0.003 eV/Å, and found its force constants by perturbation theory, at 500 eV and the k-point (¼, ¼, ¼). They were interpolated to 4×4×4 wavevectors, with the long-ranged forces of the Born charges. A mode's diffusivity sums its couplings to the others by the heat flux, and we gave that sum's delta function a Gaussian's standard deviation of 2.1 meV, which is four spacings of the lower half of the modes. The modes have Bose–Einstein statistics, and the structure is frozen at every temperature. Anharmonicity, the long free paths of sound waves, any electrons' heat and a film's interfaces are left out.", "known_error": "It failed its check, and can read far too low. For 17 films of silicon nitride, silicon and carbon at room temperature, it gave a median 0.7 of the measured value, and 0.4 to 1.0 for eight in ten. It told them apart no better than one constant does. Hydrogenated silicon came out at a third of the measured value, and a bulk diamond-like carbon at under a tenth. Three carbon films read 0.8 to 1.5 at room temperature, and 0.4 to 0.9 at 100 K.", "cautions": ["Some of these results are doubtful; see the notes after them."], "at_300_k_w_per_m_k": 1.05, "along_x_y_and_z_at_300_k_w_per_m_k": [1.3, 0.987, 0.85], "by_temperature_w_per_m_k": {"100 K": 0.422, "150 K": 0.638, "200 K": 0.806, "250 K": 0.939, "300 K": 1.05, "400 K": 1.21, "500 K": 1.32, "600 K": 1.39}, "notes_on_the_results": {"cautions": ["In this cell, halving or doubling the Gaussian changes the value at 100 K by 11%."]}}, "dielectric_response": {"method": "Perturbation theory in r²SCAN+rVV10 by our DFT code, on a shifted 2×2×2 mesh, with the ions' part from the harmonic modes at Γ. One soft mode can dominate that part in a cell.", "known_error": "These weren't checked against measurements, and defect levels in a quenched cell's gap can inflate them. In 16 cells the electronic constant was a median 7% above that of a method in VASP, and the static one 11%.", "electronic_dielectric_constant": 4.25, "static_dielectric_constant": 8.15, "mean_born_charges_e": {"B": 1.77, "H": -0.06, "N": -2.02, "Si": 2.75}}, "run_times": ["r²SCAN+rVV10 relaxation, perturbation theory with a field and Allen–Feldman sums in our DFT code (140 atoms): 823 s on 16 vCPUs (AMD EPYC)."]}